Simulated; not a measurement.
{"formula": "Ca8Mn3N8", "space_group": "C2/m", "property": "plasma frequency and Fermi velocity", "method": {"name": "r²SCAN", "program": "The DFT code and BoltzTraP2 26.3.1", "known_error": "In our tests on 28 metals, its plasma frequencies missed the measured ones by 13% in the median and were mostly too high, most of all in the magnets Fe and FeSn, at 1.7 and 2.6 times the measured."}, "notes": ["BoltzTraP2 interpolated the bands from 514 irreducible k-points. The sums over the Fermi surface are at 300 K, without spin–orbit coupling. The plasma frequency is Drude's, unscreened. All electrons are taken to have one mean free path λ, which isn't calculated. Correlations that make electrons heavier are left out.", "These are the figures of the magnetic order that is given, and can change much with that order.", "The remaining notes are on the crystal's structure and ground state.", "r²SCAN can give a metal moments that are too large, or that the real one lacks, and can choose the wrong order."], "caution": "Some of these results are doubtful; see the notes after them.", "values": {"plasma_frequency_eV": 1.12, "rms_fermi_velocity_1e5_m_per_s": 1.73, "resistivity_times_mean_free_path_1e-16_ohm_m2": 73.2, "lowest_plasma_frequency_eV": 0.27, "highest_plasma_frequency_eV": 1.89, "resistivity_times_mean_free_path_along_best_axis_1e-16_ohm_m2": 26.6, "resistivity_times_mean_free_path_along_worst_axis_1e-16_ohm_m2": 854, "spin_polarisation_of_current_percent": -100}, "structure": {"cell": {"a": 17.885, "b": 4.962, "c": 7.204, "beta": 107.05}, "sites": [["Ca", "4i", 0.0927, 0, 0.4728], ["Ca", "4i", 0.1682, 0, 0.9614], ["Ca", "4i", 0.3033, 0, 0.6938], ["Ca", "4i", 0.47, 0, 0.2535], ["Mn", "2a", 0, 0, 0], ["Mn", "4i", 0.3104, 0, 0.2922], ["N", "4i", 0.0302, 0, 0.7696], ["N", "4i", 0.2182, 0, 0.3225], ["N", "4i", 0.3226, 0, 0.0659], ["N", "4i", 0.3944, 0, 0.4973]], "relaxed_in": "r²SCAN", "starting_structure": "a calculated one from the Materials Project"}, "ground_state": {"method": "r²SCAN", "program": "dft", "energy_above_hull_meV_per_atom": 39, "magnetic_order": "ferrimagnetic"}, "notes_on_the_results": {"notes": ["The plasma frequency is 1.89 eV along b, 0.37 at 23° from [10−1] and 0.27 at 24° from [101], with a root mean square of 1.12.", "The resistivity times λ is 26.6 × 10⁻¹⁶ Ω m² along b, 448 at 8° from [10−1] and 854 at 27° from the normal to the ab plane, with a harmonic mean of 73.2.", "The mean plasma frequency is 0.02 eV for the majority spin and 1.12 eV for the minority spin, which add in squares. In these sums the two spins have 0.00 and 0.26 states per eV and atom. With one relaxation time, the current's spin polarisation is 100%, in favour of the minority spin.", "Its free electrons move almost only along one direction. Such a metal often opens a gap by a Peierls distortion, which needs a larger cell or less symmetry than the relaxation allows.", "In this method it has few carriers, whose number rests on a slight overlap of the bands, so these figures are only rough.", "The remaining notes are on the crystal's structure and ground state.", "Without a U, r²SCAN may turn an insulating nitride with moments into a metal: in our tests HSE06 opened a gap of over 0.3 eV in 12 of 40 such metals."]}, "run_times": {"this_property": ["r²SCAN single point with band energies, 5 runs (19 atoms, 336 k-points, spin-polarised): from 49 s (bands at 213 k-points) to 70 s (bands at 514 k-points) on 16 vCPUs (AMD EPYC), summing to 5.0 min.", "BoltzTraP2, band interpolation and Boltzmann transport, 3 runs (19 atoms, 8 bands): from 3 s (69 irreducible k-points) to 6 s (514 irreducible k-points) on 4 vCPUs (AMD EPYC), summing to 12 s.", "Together these used 80 vCPU-minutes."]}}